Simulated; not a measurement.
{"formula": "CaCu2In5", "space_group": "Immm", "property": "orbital make-up of the electronic states", "method": {"name": "r²SCAN, with Löwdin's projections of the states", "program": "our DFT code", "known_error": "In our tests on 61 crystals, our DFT code and VASP agreed within 0.05 eV on a centre and 1 point on a share nine times in ten, but another choice of orbitals often changes a share by 10 to 60% of itself, and typically moves a centre by 0.1 eV, or by 0.3 for an early metal's d and 0.7 for a metal's p."}, "notes": ["Our DFT code projects the states on free atoms' orbitals, made orthogonal by Löwdin's method, and our own script averages over energy, so counts and shares are approximate.", "A shell's centre is the mean energy of the middle 80% of its filled states, over all its element's atoms, and its marks are the means around their 10% and 90% points. Its count includes its share of the bonds, so a formally empty shell has one too.", "Energies are from the Fermi level, and states are counted down to −12 eV, or −17 for In 5s and In 5p. A shell may have gaps between its marks, so its centre is a mean and needn't be a level. Weight in a distant band can pull a mark far out, and the centre too.", "Densities of states are of both spins, and are converged to about 5%, except beside narrow peaks and in dips. Those at the Fermi level are averaged over about 0.1 eV, so beside a steep edge they take in its tail.", "The rest of the states lies in shells that aren't named, such as most elements' outer s, or in no orbital, as between the atoms. Most metals' empty p shells aren't projected on, so their neighbours' counts and shares take in part of that weight.", "The empty d shell of Ca is projected on for the shares, and not for the counts.", "The d shell of Ca is wide enough to take in part of the neighbours' states, so its weight at the Fermi level can be too high.", "These states are calculated without spin–orbit coupling, which would split In 5p."], "values": {"filled_shells": {"Cu 3d": {"electrons_per_atom": 9.7, "centre_eV": -3.52, "lower_mark_eV": -4.1, "upper_mark_eV": -2.8}, "In 5s": {"electrons_per_atom": 1.2, "centre_eV": -5.73, "lower_mark_eV": -9.3, "upper_mark_eV": -1.6}, "In 5p": {"electrons_per_atom": 2.3, "centre_eV": -3.47, "lower_mark_eV": -7.8, "upper_mark_eV": -0.8}}, "states_at_the_fermi_level_per_eV_per_atom": 0.26, "mean_states_per_eV_per_atom_in_ranges_from_the_fermi_level": {"−1.5 to 0 eV": 0.34, "−0.3 to 0 eV": 0.27, "0 to 0.3 eV": 0.29, "0 to 1.5 eV": 0.35}, "shares_at_the_fermi_level_percent": {"In 5p": 58, "In 5s": 16, "Ca 3d": 11, "Cu 3d": 6, "the rest": 10}, "states_at_the_fermi_level_per_eV_per_atom_of_its_element": {"Ca 3d": 0.22, "Cu 3d": 0.06, "In 5s": 0.065, "In 5p": 0.24}}, "structure": {"cell": {"a": 4.311, "b": 7.806, "c": 10.595}, "sites": [["Ca", "2a", 0, 0, 0], ["Cu", "4j", 0.5, 0, 0.2518], ["In", "2d", 0.5, 0, 0.5], ["In", "8l", 0, 0.1975, 0.3485]], "relaxed_in": "r²SCAN", "starting_structure": "a calculated one from the Alexandria database"}, "ground_state": {"method": "r²SCAN", "program": "our DFT code", "energy_above_hull_meV_per_atom": 63, "magnetic_order": "none"}, "notes_on_the_results": {"notes": ["Within 1.5 eV of the Fermi level the density of states, per eV and atom and averaged over about 0.1 eV, is highest (0.53) at +1.15 eV. Within 1.5 eV of the Fermi level it is lowest (0.24) at +0.70 eV.", "The remaining notes are on the crystal's structure and ground state.", "The crystal's relaxation began in space group C2/m with 8 atoms in the primitive cell, and ended within 0.03 Å of the higher symmetry of space group Immm."]}, "run_times": {"this_property": ["Our DFT code, r²SCAN single point with density of states, 2 runs (8 atoms, 324 k-points, 2,057-point k-mesh for the density of states): 35 to 72 s each on 16 vCPUs (Intel Xeon).", "Of these, the runs added for the analysis of the shells (methods run: r²SCAN) used 19 vCPU-minutes.", "Of these, the runs added for the analysis of the Fermi level (methods run: r²SCAN) used 9.3 vCPU-minutes.", "A calculation may also rest on runs that weren't added for it."]}}